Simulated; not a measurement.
{"formula": "Tl5Br4F", "space_group": "I4/mmm", "property": "relaxed structure and formation energy", "method": {"name": "r²SCAN+rVV10", "program": "our DFT code"}, "notes": ["A learned potential took the relaxation's first steps, and DFT finished it. No distortion of lower symmetry was looked for, except any that an order of spins or orbitals brings, so the crystal may be unstable against one.", "The values with spin–orbit coupling rest on a further run, with no atom moved. All the others leave it out. In our tests on six compounds, our DFT code and VASP differed by 0.01 eV per atom on average in the coupling's effect on the formation energy.", "The hull is built from a list of measured and predicted phases of these elements, in the same method. Most of those were relaxed by a learned potential and then loosely by DFT, which in a few left the potential's cell as it was.", "Without spin–orbit coupling, which lowers free atoms of Tl, Pb, Bi and Po, the cohesive energy is too high.", "A label such as Tl1 counts that element's sites, in the structure's order.", "The formation energy is relative to hcp Tl, solid Br₂ and F₂ molecules.", "Our list of phases has no other structure of this formula, so none was compared.", "Without spin–orbit coupling, the gap in r²SCAN+rVV10 of a halide of Tl or Pb is typically about 10% too narrow.", "With spin–orbit coupling a gap in r²SCAN+rVV10 is usually too narrow, so it needn't be nearer the real one than the gap without."], "values": {"formation_energy_eV_per_atom": -1.05, "energy_above_hull_meV_per_atom": 91, "cohesive_energy_eV_per_atom": 2.91, "band_gap_eV": 1.96, "gap_is_direct": true, "least_direct_gap_eV": 1.96, "density_g_per_cm3": 6.95, "volume_Å3_per_atom": 32.49, "magnetic_order": "none", "formation_energy_with_spin_orbit_eV_per_atom": -0.966, "band_gap_with_spin_orbit_eV": 1.76, "least_direct_gap_with_spin_orbit_eV": 1.76, "dimensions_of_bonding": 3, "is_polar": false, "nearest_neighbours_Å": {"Tl–F": 2.65, "Tl–Br": 3.22}, "neighbours": {"Tl1": "4 F at 3.20 Å and 2 Br at 3.22 Å", "Tl2": "6 Br (5 at 3.24 and 1 at 3.44 Å) [TlBr₆ octahedron, angles 81 to 99°]", "Tl3": "1 F at 2.65 Å and 5 Br (4 at 3.25 and 1 at 3.31 Å) [TlFBr₅ octahedron, angles 80 to 100°]", "Br1": "6 Tl (1 at 3.22, 1 at 3.24 and 4 at 3.25 Å)", "Br2": "6 Tl (4 at 3.24, 1 at 3.31 and 1 at 3.44 Å)", "F": "6 Tl (2 at 2.65 and 4 at 3.20 Å, the nearest two 180° apart)"}, "lowest_mixture_of_other_formulas": [{"formula": "TlBr", "space_group": "Pm-3m", "share_of_atoms": 0.8, "formation_energy_eV_per_atom": -0.954, "structure_is_from": "the Materials Project"}, {"formula": "TlF", "space_group": "Pbcm", "share_of_atoms": 0.2, "formation_energy_eV_per_atom": -1.889, "structure_is_from": "the Materials Project"}], "energy_above_that_mixture_meV_per_atom": 91}, "structure": {"cell": {"a": 4.527, "c": 31.713}, "sites": [["Tl", "2a", 0, 0, 0], ["Tl", "4e", 0, 0, 0.2037], ["Tl", "4e", 0, 0, 0.4165], ["Br", "4e", 0, 0, 0.1015], ["Br", "4e", 0, 0, 0.3122], ["F", "2b", 0, 0, 0.5]], "relaxed_in": "r²SCAN+rVV10", "before_relaxation": {"source": "a calculated one from the Alexandria database", "space_group": "I4/mmm", "cell": {"a": 4.712, "c": 32.476}, "sites": [["Tl", "2a", 0, 0, 0], ["Tl", "4e", 0, 0, 0.201], ["Tl", "4e", 0, 0, 0.4154], ["Br", "4e", 0, 0, 0.098], ["Br", "4e", 0, 0, 0.3065], ["F", "2b", 0, 0, 0.5]]}}, "notes_on_the_results": {"notes": ["Through its 2 Br and 4 F, Tl1 shares edges with 12 Tl, and corners with 6 Tl (Tl–F/Br–Tl 180°). Through its 6 Br, Tl2 shares edges with 12 Tl, and corners with 6 Tl (Tl–Br–Tl 162 to 180°). Through its 5 Br and 1 F, Tl3 shares edges with 12 Tl, and corners with 6 Tl (Tl–F/Br–Tl 160 to 180°).", "The relaxed crystal is itself among the listed phases, one from Alexandria.", "No moments survive from a start with parallel spins.", "The band gap is direct, at the zone-boundary point k = (0.5, 0, 0.5). Here k is in the reciprocal axes of the conventional cell."], "on_the_method": {"known_error": "On compounds with a large volume per atom in our tests, it missed measured formation enthalpies by 0.06 eV per atom and volumes by 1.7% on average. Its competing phases and elements may have used any of our builds. Put on one zero, their energies agreed within 0.13 meV per atom in nine of ten, but about one magnetic run in fifty ended in another state."}}, "run_times": {"relaxation_and_ground_state": ["The learned potential PET-MAD, first guess at the structure, which DFT may not use (10 atoms): 13 s on 4 vCPUs (AMD EPYC).", "Our DFT code, r²SCAN+rVV10 single point, 2 runs (10 atoms, 25 k-points): 8 s and 14 s (spin-polarised) on 4 vCPUs (Intel Xeon).", "Our DFT code, r²SCAN+rVV10 relaxation (10 atoms, 25 k-points, 7 steps): 22 s on 4 vCPUs (Intel Xeon).", "Our DFT code, r²SCAN+rVV10 relaxation (10 atoms, 128 k-points, 2 steps): 8 s on 16 vCPUs (Intel Xeon).", "Our DFT code, r²SCAN+rVV10 single point with band energies (10 atoms, 25 k-points, bands at 50 k-points): 9 s on 16 vCPUs (Intel Xeon).", "Our DFT code, r²SCAN+rVV10 single point with band energies (10 atoms, 25 k-points, bands at 25 k-points): 16 s on 4 vCPUs (Intel Xeon).", "Our DFT code, r²SCAN+rVV10+SOC single point with band energies, 2 runs (10 atoms, 25 k-points): 12 s (bands at 8 k-points) and 13 s (with a search for the band edges over many further k-points) on 16 vCPUs (Intel Xeon).", "Together these used 16 vCPU-minutes."]}}